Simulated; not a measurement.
{"film": "amorphous LaAlO₃", "gas": "N₂", "method": "Plane-wave PAW DFT in VASP 6.6.1, at Γ, in fixed periodic cells with one neutral molecule or atom of the gas. The learned potential PET-MAD-S 1.6, with D3, proposed the sites and paths, and chose the optimiser's steps. Any structure here was then relaxed on r²SCAN+rVV10's own forces, with a cutoff of 400 eV and VASP's standard PAW datasets for most non-metals. Those settings also gave the vibrations, and leave multiple bonds such as N₂'s about 1% too long. Energies are single points at those structures, with more accurate datasets and a cutoff of 600 eV, in r²SCAN+rVV10, rev-vdW-DF2, PBE0-D3(BJ) and r²SCAN. The last lacks long-range dispersion, and any of them may prefer another site or path than the first's. Spin is assumed to be absent. Energies have no zero-point or thermal term, unless they say so.", "cells": "The film is modelled by 6 periodic cells, with no surface, which were chosen from 8 for a low energy and a wide gap. First the learned potential PET-MAD-S 1.6 quenched them from the melt at a median of about 60 K/ps, with springs to keep hot anions from pairing. r²SCAN, in an earlier build of our DFT code, then aged each by keeping whichever of over 100 local disturbances lowered it, and r²SCAN+rVV10 relaxed it to zero stress. This case tried 5 of them, with their atoms relaxed again in VASP.", "check_against_measurements": "This case has no verdict of its own. r²SCAN+rVV10's medians, with zero-point energy, were compared with measurements by marks that were set beforehand. Plain, melt-quenched amorphous SiO₂ passes, against silica glass. For He, Ne, H₂, O₂, Ar and N₂ the barriers to diffusion are off by 0.11 eV (14%) on average, and the permeabilities, at 200 to 1,000 °C, by a factor of 5. With Kr too, the permeabilities' activation energies are off by 0.16 eV (19%). Ar's barriers are too high, and O₂'s and N₂'s too low. SiO₂ of ordinary density that was built by bond switching is too open: its permeabilities are about 30 times too high, and their activation energies just miss their mark of 25%. A looser set of four barriers to diffusion, whose real films may differ from these cells, is off by 44%, and misses its mark of 35%. He's in amorphous ZrSiO₄ is within 1%, and water's is too low by under 10% in SiO₂ and by about a quarter in porous SiCOH, but H₂'s in hydrogenated carbon is six times too high. Against membranes that probably have pores or defects, with no mark, the activation energies of He and H₂ in SiC:H are six to eight times too high, and in the most methylated SiCOH, He's is about 20% too high and CO₂'s a third of the measured one. So a deposited film may pass a gas far more easily than these cells do.", "known_errors": "These are of the barrier to permeation in r²SCAN+rVV10, with percentages of the values' mean size. A case's cells scatter by 0.42 eV (37%) on average, as a standard deviation, so a median of five is itself rough. In cells of 22 films, nearly all of light elements, eight k-points or single points in a second code (our DFT code) each moved it by under 0.01 eV (under 1%) on average. Relaxing at the final settings moved it by 0.02 eV (1%), mostly through one cell that fell by a fifth. In the learned potential, eight copies of the cell with one molecule lowered it by 0.04 eV (3%) on average, and by up to 0.12 eV, in the 20 that converged. A harder search from another seed gave the same value, to 0.03 eV, in 24 of 28 cells, a lower one in two, a higher one in one, and no path in one. ", "film_alone": {"atoms_in_a_cell": {"Al": 21, "La": 21, "O": 63}, "density_g_per_cm3": 4.96, "median_gap_at_Γ_eV": {"r²SCAN+rVV10": 4.14, "rev-vdW-DF2": 3.63, "PBE0-D3(BJ)": 6.0, "r²SCAN": 4.22}}, "definitions": "A cell's path is the lowest that was found on which the gas can go on without end, in any one direction, through the periodic film. A window is a narrow place between two voids, and a top is a maximum of the energy along a path. The barrier to permeation is the highest top's energy minus the free gas's, and is negative where the whole path lies below that. The barrier to diffusion is that top's energy minus the cell's lowest site's, for a gas that has come to equilibrium among the sites. The gas has to stay whole, with no new covalent bond, though it may bind to a metal's ion, and H₂O, NH₃, HF and H₂ to any cation. Nothing here includes pinholes, cracks, grain boundaries, pores wider than a cell or transport after a reaction, any of which can carry far more in a real film. The potential searched the windows, dropping any hop in which the gas reacts, and it alone shows that a path joins up. DFT converged those of its tops that could be the highest, and their rivals, and then relaxed to both sides of the highest. A ring is a loop of the film's bonds at that top. The gas is followed in straight lines from the top to the minima on both sides, and may cross the smallest ring well before or after the top, which counts only if that ring is still whole. A larger ring is also named if one was found around the gas at the top. A top's lowest vibration is taken for the one along the path, and is left out. The gas's vibrations are harmonic, with the film held. One whose force constant is negative or under 0.05 eV/Å² is listed as soft, and is raised to that wherever it's used. The film's strain energy is that of its atoms as they stand, with the gas taken away, minus the relaxed film's. Two of the film's atoms count as bonded up to 0.33 Å beyond their covalent radii's sum, but not a metal to a metal, Si or Ge, nor two cations that only share an edge. A bond is listed as broken or made only if their distance also changes by more than 0.5 Å.", "cells_with_a_value": 5, "doubts": ["Some of these results are doubtful; see the notes after them."], "median_barrier_to_permeation_eV": {"r²SCAN+rVV10": 2.87, "rev-vdW-DF2": 2.81, "PBE0-D3(BJ)": 3.17, "r²SCAN": 3.23}, "methods_with_dispersion_agree_on_that": {"on_the_sign": true, "spread_eV": 0.36, "as_a_percent_of_r²SCAN+rVV10's": 13}, "median_barrier_to_diffusion_eV": {"r²SCAN+rVV10": 2.29, "rev-vdW-DF2": 2.12, "PBE0-D3(BJ)": 2.42, "r²SCAN": 2.33}, "r²SCAN+rVV10's_medians_with_the_gas's_zero-point_energy_eV": {"permeation": 2.92, "diffusion": 2.29}, "rough_permeability": {"about": "By transition-state theory at each cell's highest top alone: (kT/h) × (q_top/q_gas) × exp(−E/kT) × L²/(3V) ÷ RT. E is the barrier to permeation with no zero-point energy, L the path's repeat and V the cell's volume. q_top is the partition function of the gas's vibrations there, less the lowest, and q_gas the free ideal gas's in a unit volume, both from the bottoms of their wells. Every method takes r²SCAN+rVV10's vibrations. For a dilute gas, the flux through a film is this times the difference in pressure, divided by the thickness. It leaves out other paths and tops, tunnelling, the film's own motion and any change in the film on heating. It's therefore uncertain by a power of ten at best, and by many where the barrier is high, the film is cold or the cells differ.", "median_log10_of_mol_per_m_s_Pa": {"25 °C": {"r²SCAN+rVV10": -64.5, "rev-vdW-DF2": -63.5, "PBE0-D3(BJ)": -69.6, "r²SCAN": -70.6}, "200 °C": {"r²SCAN+rVV10": -46.2, "rev-vdW-DF2": -45.6, "PBE0-D3(BJ)": -49.5, "r²SCAN": -50.1}, "400 °C": {"r²SCAN+rVV10": -36.9, "rev-vdW-DF2": -36.5, "PBE0-D3(BJ)": -39.2, "r²SCAN": -39.6}}, "r²SCAN+rVV10's_in_each_cell": {"25 °C": [-71.7, -69.0, -60.1, -64.5, -63.1], "200 °C": [-50.9, -49.3, -43.7, -46.2, -45.4], "400 °C": [-40.3, -39.2, -35.3, -36.9, -36.4]}}, "by_cell": {"cell 1": {"search": "The potential tried 71 windows and relaxed 138 hops among 85 sites, in 64,292 force calls. The path repeats after 11.6 Å. DFT was run at 4 of its 7 tops, and at 0 of rival paths.", "highest_top": {"energy_above_the_free_gas_eV": {"r²SCAN+rVV10": 3.27, "rev-vdW-DF2": 3.24, "PBE0-D3(BJ)": 3.46, "r²SCAN": 3.62}, "r²SCAN+rVV10": {"it_is": "a converged saddle", "zero-point_energy_above_the_free_gas's_eV": 0.06, "gas's_wavenumbers_per_cm": [170, 240, 320, 330, 2350], "gas's_bonds_Å": [1.121], "nearest_contacts_Å": "N···O 2.46, N···O 2.49, N···O 2.52, N···O 2.60, N···La 2.61, N···Al 2.63", "gas's_Bader_charge": -0.19, "from_its_centre_to_the_untouched_film's_nearest_atom_Å": 1.66, "film's_largest_move_Å": "La 0.99", "film's_strain_energy_eV": 1.98, "film's_bonds_changed": {"broken": {"La–O": 4}, "made": {"La–O": 6}}, "gas's_atoms_from_its_centre_Å": "N -0.04 0.50 0.25; N 0.04 -0.50 -0.25", "film's_atoms_within_4_Å_of_that_centre": "O -1.43 0.86 -1.82; O -0.15 -1.74 1.90; O 2.38 -0.33 -0.97; Al -2.48 -0.02 -0.80; O -2.50 0.20 1.05; La 2.08 -1.40 1.17; Al -1.55 -0.76 2.33; La 0.65 0.24 -2.89; La 1.49 2.58 0.60; O -2.40 -1.74 -0.91; O 2.10 0.93 2.19; O 1.65 2.26 -1.64; Al 3.20 1.13 -1.68; O -0.76 3.85 -0.30; O -1.27 0.13 3.78"}}, "barrier_to_diffusion_eV": {"r²SCAN+rVV10": 2.24, "rev-vdW-DF2": 2.04, "PBE0-D3(BJ)": 2.36, "r²SCAN": 2.25}, "the_step_across_that_top_in_r²SCAN+rVV10": {"gas's_move_Å": 2.8, "film's_largest_move_Å": 1.1, "smallest_ring_found_that_the_gas_passes_through": "Al₂La₂O₄", "top_above_the_minima_on_its_two_sides,_at_the_relaxations'_settings_eV": [1.91, 0.14]}}, "cell 2": {"search": "The potential tried 70 windows and relaxed 134 hops among 96 sites, in 75,576 force calls. The path repeats after 11.4 Å. DFT was run at 3 of its 15 tops, and at 3 of rival paths.", "highest_top": {"energy_above_the_free_gas_eV": {"r²SCAN+rVV10": 3.11, "rev-vdW-DF2": 3.13, "PBE0-D3(BJ)": 3.22, "r²SCAN": 3.44}, "r²SCAN+rVV10": {"it_is": "a converged saddle", "zero-point_energy_above_the_free_gas's_eV": 0.06, "gas's_wavenumbers_per_cm": [180, 220, 330, 420, 2330], "gas's_bonds_Å": [1.124], "nearest_contacts_Å": "N···O 2.32, N···O 2.44, N···O 2.52, N···O 2.60, N···La 2.65, N···Al 2.66", "gas's_Bader_charge": -0.2, "from_its_centre_to_the_untouched_film's_nearest_atom_Å": 1.54, "film's_largest_move_Å": "La 1.07", "film's_strain_energy_eV": 1.62, "film's_bonds_changed": {"broken": {"La–O": 2}, "made": {"La–O": 1}}, "gas's_atoms_from_its_centre_Å": "N 0.39 0.32 -0.25; N -0.39 -0.32 0.25", "film's_atoms_within_4_Å_of_that_centre": "O -1.23 1.72 -1.14; O 1.79 -0.33 1.74; O -0.30 -2.04 -1.47; La 1.89 -1.90 -0.17; Al -0.94 2.51 0.44; O -1.93 1.51 1.52; O 0.68 2.49 1.36; O 0.05 -2.42 1.71; La -2.96 0.05 -0.25; La -0.45 -0.13 -3.07; Al 0.69 -1.22 2.80; Al 2.01 1.35 2.13; O 2.22 -0.90 -2.60; O -0.69 -0.38 3.48; Al -1.53 1.15 3.19; O 0.58 1.90 -3.42; Al 2.02 3.40 0.47"}}, "barrier_to_diffusion_eV": {"r²SCAN+rVV10": 2.5, "rev-vdW-DF2": 2.39, "PBE0-D3(BJ)": 2.6, "r²SCAN": 2.51}, "the_step_across_that_top_in_r²SCAN+rVV10": {"gas's_move_Å": 5.3, "film's_largest_move_Å": 1.6, "smallest_ring_found_that_the_gas_passes_through": "Al₂La₂O₄", "top_above_the_minima_on_its_two_sides,_at_the_relaxations'_settings_eV": [2.48, 1.45]}}, "cell 3": {"search": "The potential tried 71 windows and relaxed 110 hops among 72 sites, in 56,451 force calls. The path repeats after 11.4 Å. DFT was run at 3 of its 10 tops, and at 0 of rival paths.", "highest_top": {"energy_above_the_free_gas_eV": {"r²SCAN+rVV10": 2.57, "rev-vdW-DF2": 2.55, "PBE0-D3(BJ)": 2.75, "r²SCAN": 2.93}, "r²SCAN+rVV10": {"it_is": "a converged saddle", "zero-point_energy_above_the_free_gas's_eV": 0.07, "gas's_wavenumbers_per_cm": [230, 280, 320, 360, 2370], "gas's_bonds_Å": [1.12], "nearest_contacts_Å": "N···O 2.39, N···O 2.42, N···O 2.43, N···Al 2.50, N···O 2.50, N···Al 2.53", "gas's_Bader_charge": -0.2, "from_its_centre_to_the_untouched_film's_nearest_atom_Å": 1.68, "film's_largest_move_Å": "O 0.97", "film's_strain_energy_eV": 0.82, "film's_bonds_changed": {"made": {"La–O": 1}}, "gas's_atoms_from_its_centre_Å": "N -0.17 0.13 -0.52; N 0.17 -0.13 0.52", "film's_atoms_within_4_Å_of_that_centre": "O 1.47 1.92 -0.29; O -0.49 -2.45 -0.17; O -2.54 0.03 -0.04; O -0.80 1.60 1.85; O 2.09 -1.00 -1.13; Al 0.01 2.54 0.60; Al 1.31 -2.27 -0.11; Al -2.01 -1.60 -0.66; Al 2.56 0.71 -1.12; Al -2.29 0.64 1.66; O -1.03 2.97 -0.75; O 1.98 -2.16 1.50; O -1.91 -0.75 2.71; O -1.94 -1.42 -2.40; La 0.34 -0.11 3.69; La -2.53 1.31 -2.40; O -0.41 1.45 -3.49"}}, "barrier_to_diffusion_eV": {"r²SCAN+rVV10": 1.97, "rev-vdW-DF2": 1.93, "PBE0-D3(BJ)": 2.09, "r²SCAN": 1.98}, "the_step_across_that_top_in_r²SCAN+rVV10": {"gas's_move_Å": 4.3, "film's_largest_move_Å": 0.8, "smallest_ring_found_that_the_gas_passes_through": "Al₅O₅"}}, "cell 4": {"search": "The potential tried 70 windows and relaxed 139 hops among 99 sites, in 64,946 force calls. The path repeats after 16.5 Å. DFT was run at 6 of its 22 tops, and at 1 of rival paths.", "highest_top": {"energy_above_the_free_gas_eV": {"r²SCAN+rVV10": 2.87, "rev-vdW-DF2": 2.81, "PBE0-D3(BJ)": 3.17, "r²SCAN": 3.23}, "r²SCAN+rVV10": {"it_is": "a converged saddle", "zero-point_energy_above_the_free_gas's_eV": 0.05, "gas's_wavenumbers_per_cm": [170, 220, 310, 330, 2340], "gas's_bonds_Å": [1.123], "nearest_contacts_Å": "N···O 2.46, N···O 2.54, N···Al 2.54, N···O 2.62, N···La 2.68, N···O 2.72", "gas's_Bader_charge": -0.21, "from_its_centre_to_the_untouched_film's_nearest_atom_Å": 1.47, "film's_largest_move_Å": "La 1.60", "film's_strain_energy_eV": 2.66, "part_of_that_which_stays_once_the_film_is_relaxed_without_the_gas_eV": 0.21, "film's_bonds_changed": {"broken": {"Al–O": 1, "La–O": 12}, "made": {"Al–O": 1, "La–O": 14}}, "gas's_atoms_from_its_centre_Å": "N -0.51 0.03 0.23; N 0.51 -0.03 -0.23", "film's_atoms_within_4_Å_of_that_centre": "O -0.91 -1.89 1.71; O 0.55 -2.59 -0.82; O -2.23 1.68 -0.65; La 1.75 2.21 0.56; Al -2.98 0.12 -0.38; O -2.52 -1.45 -1.01; O 1.52 -0.34 -2.73; O -0.82 1.91 2.39; O 2.80 0.15 1.60; La 3.02 -1.11 -1.21; La -1.55 -0.17 3.06; La 1.27 -2.56 2.03; La -1.55 -3.22 0.02; O -0.25 3.61 -0.16; O -3.50 0.09 1.31; O -0.77 0.97 -3.61; La 0.15 -2.23 -3.10; La -1.12 2.94 -2.23; O 3.39 1.50 -1.11; O 1.00 -0.86 3.66; Al 0.98 0.98 -3.69"}}, "barrier_to_diffusion_eV": {"r²SCAN+rVV10": 2.29, "rev-vdW-DF2": 2.12, "PBE0-D3(BJ)": 2.55, "r²SCAN": 2.33}, "the_step_across_that_top_in_r²SCAN+rVV10": {"gas's_move_Å": 0.6, "film's_largest_move_Å": 2.5, "top_above_the_minima_on_its_two_sides,_at_the_relaxations'_settings_eV": [0.45, 1.01]}}, "cell 5": {"search": "The potential tried 70 windows and relaxed 96 hops among 79 sites, in 58,703 force calls. The path repeats after 11.2 Å. DFT was run at 2 of its 5 tops, and at 2 of rival paths. It found a dip beside the highest, and so searched on beyond that.", "highest_top": {"energy_above_the_free_gas_eV": {"r²SCAN+rVV10": 2.78, "rev-vdW-DF2": 2.67, "PBE0-D3(BJ)": 2.92, "r²SCAN": 3.1}, "r²SCAN+rVV10": {"it_is": "the highest of a few structures that were relaxed across the path, as no saddle converged near the proposed one", "zero-point_energy_above_the_free_gas's_eV": 0.05, "gas's_wavenumbers_per_cm": [170, 190, 270, 300, 2360], "gas's_bonds_Å": [1.121], "nearest_contacts_Å": "N···O 2.56, N···O 2.63, N···O 2.64, N···O 2.76, N···La 2.83, N···La 2.85", "gas's_Bader_charge": -0.16, "from_its_centre_to_the_untouched_film's_nearest_atom_Å": 1.44, "film's_largest_move_Å": "O 1.74", "film's_strain_energy_eV": 2.31, "part_of_that_which_stays_once_the_film_is_relaxed_without_the_gas_eV": 0.8, "film's_bonds_changed": {"broken": {"La–O": 9}, "made": {"Al–O": 4, "La–O": 5}}, "gas's_atoms_from_its_centre_Å": "N 0.05 0.25 -0.50; N -0.05 -0.25 0.50", "film's_atoms_within_4_Å_of_that_centre": "O 1.09 -2.01 -1.38; O 0.61 1.24 2.47; La -2.41 1.42 0.66; O -2.83 -0.82 -0.34; La 2.53 0.81 1.42; La -1.48 -2.66 0.01; O 2.06 0.69 -2.16; O -2.18 1.44 -1.61; Al -2.20 -0.24 -2.21; O -1.33 -1.87 -2.24; O 0.41 3.11 -0.71; Al 2.13 -1.02 -2.39; La 0.01 1.99 -2.72; O 2.60 -1.55 1.53; O 0.11 -2.69 2.10; O -1.11 0.21 -3.63"}}, "barrier_to_diffusion_eV": {"r²SCAN+rVV10": 2.41, "rev-vdW-DF2": 2.18, "PBE0-D3(BJ)": 2.42, "r²SCAN": 2.41}}}, "notes_on_the_results": {"doubts": ["The search in cell 1 stopped at its limit, so a lower path is more likely to have been missed there.", "The search in cell 2 stopped at its limit, so a lower path is more likely to have been missed there.", "Across cell 4's highest top the gas's centre moves only 0.6 Å, so there it only turns or shifts, and a lower path may avoid that.", "In cell 4, r²SCAN+rVV10 confirmed no saddle at 1 of the path's tops, and slid well aside and below the proposal there, so the value may be too low.", "The search in cell 4 stopped at its limit, so a lower path is more likely to have been missed there.", "The relaxations from the two sides of cell 5's highest top ended in about the same place, so DFT hasn't shown what it joins.", "In r²SCAN+rVV10 the gas stops in a dip beside cell 5's highest top, and the top beyond that dip wasn't found, so the value is only a lower bound for that path.", "The search in cell 5 stopped at its limit, so a lower path is more likely to have been missed there.", "At cell 5's lowest site, the film has settled 0.10 eV below its first form, even with the gas taken out, so that energy counts from the settled film."]}, "run_times": ["r²SCAN+rVV10 relaxation and vibrations of the free gas, in VASP (2 atoms): 443 s on 16 vCPUs (Intel Xeon).", "single points in r²SCAN+rVV10, then rev-vdW-DF2, then r²SCAN, then PBE0-D3(BJ), in VASP, 17 runs (2 to 107 atoms): 156 to 11,619 s each on 16 vCPUs (AMD EPYC, Intel Xeon).", "r²SCAN+rVV10 relaxation of the film alone, in VASP, 13 runs (105 atoms): 484 to 8,037 s each on 16 vCPUs (AMD EPYC, Intel Xeon).", "the search for sites and paths with the learned potential PET-MAD-S 1.6, 5 runs (107 atoms): 8,764 to 11,653 s each on 16 vCPUs (AMD EPYC).", "r²SCAN+rVV10 relaxation of the gas at a site, in VASP, 11 runs (107 atoms): 549 to 1,716 s each on 16 vCPUs (AMD EPYC, Intel Xeon).", "r²SCAN+rVV10 search for the saddle at a top, in VASP, 25 runs (107 atoms): 861 to 6,922 s each on 16 vCPUs (AMD EPYC, Intel Xeon).", "r²SCAN+rVV10 relaxations from both sides of the highest top, in VASP, 5 runs (107 atoms): 2,540 to 23,193 s each on 16 vCPUs (AMD EPYC).", "single points in r²SCAN+rVV10, in VASP, 10 runs (105 atoms): 708 to 3,371 s each on 16 vCPUs (AMD EPYC, Intel Xeon).", "r²SCAN+rVV10 vibrations of the gas in the held film, in VASP, 10 runs (107 atoms): 1,448 to 2,795 s each on 16 vCPUs (AMD EPYC, Intel Xeon).", "a search for the saddle at a top, in VASP, with no result as it passed its time limit: 28,804 s on 16 vCPUs (Intel Xeon).", "r²SCAN+rVV10 search for the saddle at a top, in VASP (107 atoms): 34,398 s on 32 vCPUs (Intel Xeon).", "a relaxation of the film alone, in VASP, with no result as it passed its time limit: 21,604 s on 16 vCPUs (Intel Xeon).", "r²SCAN+rVV10 relaxation of the film alone, in VASP (105 atoms): 6,312 s on 32 vCPUs (AMD EPYC)."]}